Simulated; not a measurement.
{"formula": "La3Au4Al4", "space_group": "Immm", "property": "orbital make-up of the electronic states", "method": {"name": "r²SCAN, with Löwdin's projections of the states", "program": "our DFT code", "known_error": "In our tests on 61 crystals, our DFT code and VASP agreed within 0.05 eV on a centre and 1 point on a share nine times in ten, but another choice of orbitals often changes a share by 10 to 60% of itself, and typically moves a centre by 0.1 eV, or by 0.3 for an early metal's d and 0.7 for a metal's p."}, "notes": ["Our DFT code projects the states on free atoms' orbitals, made orthogonal by Löwdin's method, and our own script averages over energy, so counts and shares are approximate.", "A shell's centre is the mean energy of the middle 80% of its filled states, over all its element's atoms, and its marks are the means around their 10% and 90% points. Its count includes its share of the bonds, so a formally empty shell has one too.", "Energies are from the Fermi level, and states are counted down to −12 eV, or −17 for La 5d and Al 3p. A shell may have gaps between its marks, so its centre is a mean and needn't be a level. Weight in a distant band can pull a mark far out, and the centre too.", "Densities of states are of both spins, and are converged to about 5%, except beside narrow peaks and in dips. Those at the Fermi level are averaged over about 0.1 eV, so beside a steep edge they take in its tail.", "The rest of the states lies in shells that aren't named, such as most elements' outer s, or in no orbital, as between the atoms. Most metals' empty p shells aren't projected on, so their neighbours' counts and shares take in part of that weight.", "The d shell of La is wide enough to take in part of the neighbours' states, so its weight in the filled states and at the Fermi level can be too high.", "The f shell of La is empty in the free atom, so its count is mixed in from other states, and its weight in the filled states and at the Fermi level depends much on the projection.", "These states are calculated without spin–orbit coupling, which would split Au 5d."], "values": {"filled_shells": {"La 5d": {"electrons_per_atom": 2.1, "centre_eV": -2.26, "lower_mark_eV": -6.2, "upper_mark_eV": -0.2}, "La 4f": {"electrons_per_atom": 0.2, "centre_eV": -1.8, "lower_mark_eV": -5.5, "upper_mark_eV": -0.1}, "Au 5d": {"electrons_per_atom": 9.5, "centre_eV": -5.3, "lower_mark_eV": -6.2, "upper_mark_eV": -4.1}, "Al 3p": {"electrons_per_atom": 2.3, "centre_eV": -2.62, "lower_mark_eV": -6.5, "upper_mark_eV": -0.3}}, "states_at_the_fermi_level_per_eV_per_atom": 0.64, "mean_states_per_eV_per_atom_in_ranges_from_the_fermi_level": {"−1.5 to 0 eV": 0.59, "−0.3 to 0 eV": 0.64, "0 to 0.3 eV": 0.69, "0 to 1.5 eV": 0.54}, "shares_at_the_fermi_level_percent": {"La 5d": 42, "Al 3p": 34, "Au 5d": 5, "La 4f": 5, "the rest": 13}, "states_at_the_fermi_level_per_eV_per_atom_of_its_element": {"La 5d": 0.99, "La 4f": 0.11, "Au 5d": 0.096, "Al 3p": 0.61}}, "structure": {"cell": {"a": 4.287, "b": 4.406, "c": 26.813}, "sites": [["La", "2a", 0, 0, 0], ["La", "4j", 0.5, 0, 0.3499], ["Au", "4i", 0, 0, 0.4475], ["Au", "4j", 0.5, 0, 0.1963], ["Al", "4i", 0, 0, 0.2504], ["Al", "4j", 0.5, 0, 0.1005]], "relaxed_in": "r²SCAN", "starting_structure": "a calculated one from the Alexandria database"}, "ground_state": {"method": "r²SCAN", "program": "our DFT code", "energy_above_hull_meV_per_atom": 9, "magnetic_order": "none"}, "notes_on_the_results": {"notes": ["Within 1.5 eV of the Fermi level the density of states, per eV and atom and averaged over about 0.1 eV, is highest (0.71) at +0.20 eV. Within 1.5 eV of the Fermi level it is lowest (0.36) at +1.45 eV."]}, "run_times": {"this_property": ["Our DFT code, r²SCAN single point with density of states (11 atoms, 9×9×9 k-mesh, 16×16×16 k-mesh for the density of states): 72 s on 16 vCPUs (AMD EPYC)."]}}